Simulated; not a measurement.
{"fragment": "TaCl5", "formula": "TaCl5", "covered_by": "CH3*, 10 in the cell, or 6.5 a nm²", "face": "TaSi₂(10-12)", "about": "Part of a network of reactions for the thermal atomic layer deposition of TaSi2 on itself. The slab was cut from the crystal at rev-vdW-DF2's lattice (a = 4.800, c = 6.586 Å), and is 7.6 Å thick, with its lowest 52% of atoms held and Si outermost. In rev-vdW-DF2 it had the lowest surface energy of 24 endings of 6 low-index faces that aren't polar, each in its smallest cell, at chemical potentials midway between those of the film's equilibria with its two neighbouring solids. In rev-vdW-DF2's tests of this slab with Cl, CO and an adatom, a finer k-mesh than the energies' moved an energy of adsorption by up to 0.009 eV (0.6%), a wider cell (where the site was the same) by 0.01 eV (0.7%), and more held layers by 0.06 eV (3.8%), where the percentages are of those energies' mean size.", "method": "Plane-wave PAW DFT in our DFT code. rev-vdW-DF2 made the structures and vibrations, from starts that learned potentials proposed, and r²SCAN+rVV10, optB88-vdW and RPBE are single points on those structures. optB88-vdW is close kin to rev-vdW-DF2, so their agreement shows little. RPBE has no dispersion, so it binds large fragments too weakly, to the slab and to each other. A star marks what is adsorbed. Energies are electronic, with no zero-point energy unless they say so. PET-MAD ran with D3 dispersion. The slab is Ta27Si60, with its lowest 45 atoms held, in a cell of 1.53 nm² by 27.5 Å, with a dipole correction. Its k-mesh is 2×2 shifted for structures and 3×3 shifted for energies, which are extrapolated from a Gaussian smearing of 0.2 eV. Each energy had a search for lower electronic states. rev-vdW-DF2's also tested for a magnet, and the other methods have spin only where it found one. In a bond or a structure the slab's atoms are marked (s) and the layer's (l), and z is from the slab's highest atom under the layer alone. Atoms count as bonded within 1.22 times the sum of their covalent radii plus 0.1 Å, and hollows of different stacking aren't told apart. Wavenumbers are with the slab held still, so by the reduced mass the stretch of a bond to one of its atoms is too low, by up to about half where that atom is much the lighter. The layer is held still too, so the stretch of a heavy atom's bond to one of its light atoms can be several times too low. The layer's copies are spectators, and whatever the equation names is added to them. Every structure has that same count, which stay whole on the slab but are arranged anew, and its energy is taken against the layer alone, as its own search arranged it, which needn't be the lowest way. What is added can squeeze the spectators into the rest of a small cell, which can cost more than on a wide face at this coverage. Only a metal atom that is added, bare or in a complex, may bond to spectators, and not if one of its ligands is their like. Any other bond to one counts as another species, and so as another step. Whether such a layer would form, or last at a process's temperature, isn't tested here.", "the_layer_alone_in_rev-vdW-DF2": {"copies_by_their_bonds": {"C to 1 Si": 6, "C to 1 Si and 1 Ta; H to 1 Ta": 4}, "it_rebuilds_the_face": "It moves atoms of the slab by up to about 0.9 Å."}, "known_errors": ["Against 9 binding energies of H, O and small molecules on Ru, Rh and Ir, derived from measurements, the mean absolute error was 0.33 eV (29% of the mean size) in rev-vdW-DF2, 0.49 (43%) in r²SCAN+rVV10, 0.33 (29%) in optB88-vdW and 0.29 (25%) in RPBE. In rev-vdW-DF2, all of them were too strong. RPBE's error is mostly that of NH₃ and two alkanes, which it binds too weakly or not at all. In rev-vdW-DF2, 7 differences between them of over 0.2 eV (0.61 on average) were 25% off, and 100% had the right sign. So rev-vdW-DF2 missed our pass mark (0.2 eV and 25%, with differences under 50% off and 85% right in sign). Trends between faces are barely tested. No measured case had a halogen, a precursor or a large ligand, or was on Mo or a compound.", "In all 26 whole reactions that were checked against tabulated enthalpies (of metal halides, carbonyls and RuO₄), all four methods put the way from the gaseous precursor to the film too far uphill, by a mean 1.6 to 1.9 eV a molecule (47% to 57% of the mean size). Their spread doesn't show this error, and how it's shared among the steps is unknown.", "That check is of clean faces. Among spectators only two values were checked, water's binding among O on Ru and CO's barrier to burning among O on Rh (with 0.44 of a layer, against the measured 0.5), and the mean absolute error was 0.18 eV (20% of the mean size) in rev-vdW-DF2, 0.33 (37%) in r²SCAN+rVV10, 0.18 (21%) in optB88-vdW and 0.27 (30%) in RPBE. These are too few for a pass.", "A lower arrangement may exist. A fragment that is no step's reactant has seldom had such a start.", "Of 161 random states and tops on covered faces, a search twice as long from another seed found one lower by over 0.1 eV for 29 (18%), by 1.12 eV at most, and only a higher one for 25. It found one for 1 of the 2 that had none.", "In 14 random cases with no spin in the narrower cells, VASP's r²SCAN+rVV10 gave the saddles' heights over their two ends within 0.008 eV of this program's on average (1.0% of their mean size), and 0.04 eV at worst."], "search": "The learned potential PET-MAD relaxed 112 starts, and then 64 changes to the lowest. The starts brought the free molecule down onto the layer or into a hole in it, or took its poses from the clean face, so a lower form may lie behind a barrier. One more had DFT's state on the clean face, held while the spectators settled. Some were set aside, as one of the slab's atoms left its site (7 starts); it broke up (1 start). Another learned potential relaxed the lowest again. DFT relaxed 5 of the proposed structures.", "reaction": "TaCl5(g) → TaCl5*", "its_energy_eV": {"covered": {"rev-vdW-DF2": -0.61, "r²SCAN+rVV10": -0.75, "optB88-vdW": -0.82, "RPBE": 0.32, "range": "1.14 eV, 182% of their mean size (0.21 eV without RPBE)", "signs": "differ, but only by RPBE's"}, "clean": {"rev-vdW-DF2": -1.81, "r²SCAN+rVV10": -1.86, "optB88-vdW": -1.66, "RPBE": -0.06}}, "rise_from_the_clean_face_eV": {"rev-vdW-DF2": 1.2, "r²SCAN+rVV10": 1.1, "optB88-vdW": 0.84, "RPBE": 0.37, "range": "0.83 eV, 95% of their mean size (0.36 eV without RPBE)", "signs": "agree"}, "entrance": {"about": "A rough estimate of what it costs to get through the layer. PET-MAD pressed the molecule through the layer onto the slab and lifted it off in several ways, and DFT relaxed only the highest point of the lowest one or two, with the height of its centre held and springs that keep its bonds from stretching far, which can raise it. A point whose layer then moved by over 0.8 Å is passed over, so the easiest way in may be lower. It lay 3.1 Å from the slab. That is no saddle, it includes any rearranging of the layer, and the factor has no entropy. In rev-vdW-DF2 it takes 1.0 eV/Å to hold it there, so it's on a steep slope, and the top lies elsewhere. The layer moved by up to 0.7 Å in that relaxation, so a point further in may lie higher.", "above_the_free_molecule_eV": {"rev-vdW-DF2": 0.43, "r²SCAN+rVV10": 0.28, "optB88-vdW": 0.25, "RPBE": 2.06, "range": "1.81 eV, 240% of their mean size (0.18 eV without RPBE)", "signs": "agree"}, "°C": [200, 300, 400], "log10_Boltzmann_factor": {"rev-vdW-DF2": [-4.6, -3.8, -3.2], "r²SCAN+rVV10": [-3.0, -2.5, -2.1], "optB88-vdW": [-2.7, -2.2, -1.9], "RPBE": [-22.0, -18.1, -15.4], "range": [19.3, 15.9, 13.5], "range_without_RPBE": [1.9, 1.6, 1.3]}}, "in_rev-vdW-DF2": {"bonded": "it lies clear of the slab", "bonded_on_the_clean_face": "Ta to 5 Si and 2 Ta; Cl to 1 Si (×2); Cl to 1 Ta (×2)", "bonds_to_the_slab_Å": "none, and the nearest contact is 4.06 Å", "own_bonds_Å": {"Ta1–Cl2": 2.34, "Ta1–Cl3": 2.33, "Ta1–Cl4": 2.36, "Ta1–Cl5": 2.32, "Ta1–Cl6": 2.25}, "bader_charge_e": -0.32, "bader_charges_e": {"Ta1": 2.33, "Cl2": -0.54, "Cl3": -0.55, "Cl4": -0.56, "Cl5": -0.54, "Cl6": -0.46}, "work_function_eV": {"the_layer_alone": 3.65, "with_it": 4.31}, "moment_of_the_cell_μB": 0.29, "wavenumbers_cm-1": "13 17 25 28 39 49 56 102 117 133 144 152 188 300 334 349 353 401", "to_the_nearest_spectators_Å": ["Cl3–H(l) 2.89", "Cl3–H(l) 2.89", "Cl5–H(l) 2.96"], "structure_Å": "Ta1 0.00 0.00 4.60; Cl2 -1.01 2.11 4.74; Cl3 -1.81 -0.67 3.29; Cl4 1.10 -1.94 3.81; Cl5 2.06 1.07 4.50; Cl6 -0.36 -0.68 6.71; H(l) -2.52 -3.01 1.74; H(l) -4.32 0.13 2.11; H(l) 2.72 0.02 1.82"}, "notes": ["TaCl5* is bound differently on the clean face (Ta to 5 Si and 2 Ta; Cl to 1 Si (×2); Cl to 1 Ta (×2)), so the two faces' values are of unlike states."], "doubts": ["Some of these results are doubtful; see the notes after them."], "notes_on_the_results": {"doubts": ["TaCl5*, with the layer, moves an atom of the slab by about 1.21 Å, so it doesn't simply lie on the face as that was cut."]}, "run_times": ["a search for a fragment's layers with the learned potential PET-MAD (167 atoms): 6,184 s on 16 vCPUs (AMD EPYC).", "anneals by molecular dynamics, and relaxations with a learned potential, and not DFT (127 atoms): 109 s on one shared H100.", "relaxations with a learned potential, and not DFT, 2 runs (127 to 133 atoms): 2 to 3 s each on one shared H100.", "rev-vdW-DF2 relaxation of a slab in our DFT code, 10 runs (127 to 133 atoms): 189 to 2,892 s each on 16 vCPUs (AMD EPYC, Intel Xeon).", "rev-vdW-DF2 single point on a slab in our DFT code, with a search for lower electronic states, 3 runs (127 atoms): 55 to 527 s each on 16 vCPUs (AMD EPYC, Intel Xeon).", "a search for a fragment's poses with the learned potential PET-MAD (93 atoms): 1,652 s on 16 vCPUs (AMD EPYC).", "a search for a fragment's poses among spectators with the learned potential PET-MAD (133 atoms): 2,166 s on 16 vCPUs (AMD EPYC).", "a search for spectators' places around a held fragment with the learned potential PET-MAD (133 atoms): 418 s on 16 vCPUs (AMD EPYC).", "r²SCAN+rVV10 single point on a slab in our DFT code, with a search for lower electronic states (127 atoms): 207 s on 16 vCPUs (AMD EPYC).", "optB88-vdW single point on a slab in our DFT code, with a search for lower electronic states (127 atoms): 195 s on 16 vCPUs (Intel Xeon).", "RPBE single point on a slab in our DFT code, with a search for lower electronic states (127 atoms): 141 s on 16 vCPUs (Intel Xeon).", "rev-vdW-DF2 single point on a slab in our DFT code, with a search for lower electronic states, 2 runs (133 atoms): 274 to 583 s each on 32 vCPUs (AMD EPYC, Intel Xeon).", "rev-vdW-DF2 force constants of an adsorbate by finite differences in our DFT code (133 atoms): 2,399 s on 16 vCPUs (Intel Xeon).", "r²SCAN+rVV10 single point on a slab in our DFT code, with a search for lower electronic states, 2 runs (133 atoms): 337 to 457 s each on 32 vCPUs (AMD EPYC, Intel Xeon).", "optB88-vdW single point on a slab in our DFT code, with a search for lower electronic states, 2 runs (133 atoms): 219 to 483 s each on 32 vCPUs (AMD EPYC, Intel Xeon).", "RPBE single point on a slab in our DFT code, with a search for lower electronic states, 2 runs (133 atoms): 154 to 261 s each on 32 vCPUs (AMD EPYC, Intel Xeon).", "rev-vdW-DF2 relaxation with a molecule's height held in our DFT code, with the learned potential PET-MAD choosing the steps, 2 runs (133 atoms): 682 to 889 s each on 16 vCPUs (AMD EPYC, Intel Xeon)."]}